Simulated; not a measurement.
{"formula": "La4Sb2AsSe", "space_group": "P2/m", "property": "plasma frequency and Fermi velocity", "method": {"name": "r²SCAN+rVV10", "program": "The DFT code and BoltzTraP2 26.3.1", "known_error": "In our tests on 28 metals, its plasma frequencies missed the measured ones by 13% in the median and were mostly too high, most of all in the magnets Fe and FeSn, at 1.7 and 2.6 times the measured."}, "notes": ["BoltzTraP2 interpolated the bands from 638 irreducible k-points. The sums over the Fermi surface are at 300 K, without spin–orbit coupling. The plasma frequency is Drude's, unscreened. All electrons are taken to have one mean free path λ, which isn't calculated. Correlations that make electrons heavier are left out."], "values": {"plasma_frequency_eV": 3.17, "rms_fermi_velocity_1e5_m_per_s": 6.57, "resistivity_times_mean_free_path_1e-16_ohm_m2": 32.4, "lowest_plasma_frequency_eV": 3.13, "highest_plasma_frequency_eV": 3.21, "resistivity_times_mean_free_path_along_best_axis_1e-16_ohm_m2": 31.5, "resistivity_times_mean_free_path_along_worst_axis_1e-16_ohm_m2": 33.6}, "structure": {"cell": {"a": 7.748, "b": 4.478, "c": 7.75, "beta": 109.38}, "sites": [["La", "2m", 0.2422, 0, 0.7372], ["La", "2n", 0.2491, 0.5, 0.26], ["Sb", "1a", 0, 0, 0], ["Sb", "1e", 0.5, 0.5, 0], ["As", "1f", 0, 0.5, 0.5], ["Se", "1g", 0.5, 0, 0.5]], "relaxed_in": "r²SCAN+rVV10", "starting_structure": "a calculated one from the Alexandria database"}, "ground_state": {"method": "r²SCAN+rVV10", "program": "dft", "energy_above_hull_meV_per_atom": 17, "magnetic_order": "none"}, "notes_on_the_results": {"notes": ["The plasma frequency is 3.21 eV along b, 3.16 at 14° from [101] and 3.13 at 14° from [10−1], with a root mean square of 3.17. On their own k-mesh, these sums have 0.28 states per eV and atom at the Fermi level.", "The resistivity times λ is 31.5 × 10⁻¹⁶ Ω m² along b, 32.0 at 13° from [101] and 33.6 at 13° from [10−1], with a harmonic mean of 32.4."]}, "run_times": {"this_property": ["r²SCAN+rVV10 single point with band energies, 5 runs (8 atoms, 180 k-points): from 16 s (bands at 241 k-points) to 29 s (bands at 638 k-points) on 16 vCPUs (AMD EPYC), summing to 1.8 min.", "BoltzTraP2, band interpolation and Boltzmann transport, 3 runs (8 atoms, 2 bands): from 3 s (91 irreducible k-points) to 3 s (638 irreducible k-points) on 4 vCPUs (AMD EPYC), summing to 9 s.", "Together these used 29 vCPU-minutes."]}}